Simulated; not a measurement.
{"formula": "Bi4(Te2O10)(IO3)2Cl2", "space_group": "Cc", "property": "relaxed structure and formation energy", "method": {"name": "r²SCAN", "program": "dft", "known_error": "On oxides and halides in our tests, it missed measured formation enthalpies by 0.07 eV per atom and volumes by 1% on average. Its competing phases and elements may have used any of our builds. Put on one zero, their energies agreed within 0.13 meV per atom in nine of ten, but about one magnetic run in fifty ended in another state."}, "notes": ["A learned potential took the relaxation's first steps, and DFT finished it. No distortion of lower symmetry was looked for, except any that an order of spins or orbitals brings, so the crystal may be unstable against one.", "The values with spin–orbit coupling rest on a further run, with no atom moved. All the others leave it out. In our tests on four compounds of Pb, formation energies lay 0.12 eV per atom below measured enthalpies on average without the coupling, and 0.03 below with it.", "The hull is built from a list of measured and predicted phases of these elements, in the same method. Most of those were relaxed by a learned potential and then loosely by DFT, which in a few left the potential's cell as it was.", "Without spin–orbit coupling, which lowers free atoms of Tl, Pb, Bi and Po, the cohesive energy is too high.", "A label such as Bi1 counts that element's sites, in the structure's order.", "Our list of phases has no other structure of this formula, so none was compared.", "With spin–orbit coupling a gap in r²SCAN is usually too narrow, so it needn't be nearer the real one than the gap without."], "caution": "Some of these results are doubtful; see the notes after them.", "values": {"formation_energy_eV_per_atom": -0.994, "energy_above_hull_meV_per_atom": 0, "cohesive_energy_eV_per_atom": 3.46, "band_gap_eV": 3.53, "gap_is_direct": false, "least_direct_gap_eV": 3.55, "density_g_per_cm3": 6.45, "volume_Å3_per_atom": 16.55, "magnetic_order": "none", "formation_energy_with_spin_orbit_eV_per_atom": -0.903, "band_gap_with_spin_orbit_eV": 3.11, "least_direct_gap_with_spin_orbit_eV": 3.11, "dimensions_of_bonding": 3, "is_polar": true, "nearest_neighbours_Å": {"I–O": 1.8, "Te–O": 1.89, "Bi–O": 2.22, "Bi–Cl": 2.81}, "neighbours": {"Bi1": "6 O at 2.24 to 2.52 Å and 2 Cl at 3.09 and 3.21 Å", "Bi2": "6 O at 2.24 to 2.65 Å and 1 Cl at 2.88 Å", "Bi3": "7 O at 2.22 to 2.76 Å and 1 Cl at 3.19 Å", "Bi4": "6 O at 2.26 to 2.89 Å and 2 Cl at 2.81 and 3.33 Å [1 more O at 3.37 Å]", "Te1 and Te2": "6 O at 1.89 to 2.02 Å [TeO₆ octahedron, angles 78 to 102°]", "I1": "3 O (1 at 1.80, 1 at 1.81 and 1 at 1.86 Å) [IO₃ trigonal pyramid]", "I2": "3 O (1 at 1.81 and 2 at 1.82 Å) and 2 Cl at 3.01 and 3.07 Å [IO₃ trigonal pyramid]", "Cl1": "3 Bi (1 at 2.88, 1 at 3.09 and 1 at 3.21 Å) and 1 I at 3.01 Å", "Cl2": "3 Bi (1 at 2.81, 1 at 3.19 and 1 at 3.33 Å) and 1 I at 3.07 Å", "O1, O9, O10, O12, O13 and O15": "1 Te at 1.89 to 1.93 Å and 2 Bi at 2.24 to 2.51 Å", "O2, O3, O4 and O7": "1 I at 1.80 to 1.86 Å and 1 Bi at 2.26 to 2.52 Å (I–O–Bi 120 to 153°)", "O5": "1 I at 1.81 Å and 1 Bi at 2.63 Å (I–O–Bi 132°)", "O6": "1 I at 1.81 Å and 2 Bi at 2.58 and 2.89 Å", "O8 and O16": "1 Te at 1.89 Å and 2 Bi (1 at 2.22 to 2.24 and 1 at 2.57 to 2.70 Å)", "O11 and O14": "2 Te at 1.96 to 2.02 Å (101 to 102° apart) and 1 Bi at 2.65 to 2.76 Å"}, "shortest_distances_of_other_pairs_Å": {"Bi–Te": 3.4, "Bi–Bi": 3.83}, "lowest_mixture_of_other_formulas": [{"formula": "Bi2I4O13", "space_group": "P2_12_12_1", "share_of_atoms": 0.365, "formation_energy_eV_per_atom": -0.612, "structure_is_from": "the Materials Project"}, {"formula": "TeO3", "space_group": "R-3c", "share_of_atoms": 0.231, "formation_energy_eV_per_atom": -0.932, "structure_is_from": "the Materials Project"}, {"formula": "BiOCl", "space_group": "P4/nmm", "share_of_atoms": 0.231, "formation_energy_eV_per_atom": -1.415, "structure_is_from": "the Materials Project"}, {"formula": "Bi2TeO6", "space_group": "P2_1/c", "share_of_atoms": 0.173, "formation_energy_eV_per_atom": -1.263, "structure_is_from": "our own calculations"}], "energy_above_that_mixture_meV_per_atom": -11}, "measured": ["Measured at an unlisted temperature: a = 22.037 Å, b = 5.256 Å, c = 15.142 Å and β = 104.50° (Geng et al., Dalton Transactions, 2014; COD 7033389). The relaxed volume is 1.4% larger. In the measured cell, the relaxed fractional coordinates put every atom within 0.11 Å of its measured place.", "Measured: volume 16.33 Å³/atom (293 K, diffraction)."], "structure": {"cell": {"a": 22.035, "b": 5.305, "c": 15.172, "beta": 103.98}, "sites": [["Bi", "4a", 0, 0.1277, 0], ["Bi", "4a", 0.0346, 0.2074, 0.2636], ["Bi", "4a", 0.3006, 0.1917, 0.6569], ["Bi", "4a", 0.3333, 0.1286, 0.9155], ["Te", "4a", 0.3979, 0.3202, 0.2925], ["Te", "4a", 0.4391, 0.1817, 0.1188], ["I", "4a", 0.143, 0.2498, 0.7208], ["I", "4a", 0.1737, 0.2962, 0.0236], ["Cl", "4a", 0.0603, 0.3851, 0.448], ["Cl", "4a", 0.2772, 0.4282, 0.4584], ["O", "4a", 0.0105, 0.097, 0.6474], ["O", "4a", 0.114, 0.071, 0.8077], ["O", "4a", 0.1157, 0.1385, 0.0711], ["O", "4a", 0.1334, 0.4438, 0.2664], ["O", "4a", 0.1995, 0.4727, 0.6125], ["O", "4a", 0.2256, 0.1821, 0.7636], ["O", "4a", 0.236, 0.0643, 0.055], ["O", "4a", 0.3252, 0.118, 0.2578], ["O", "4a", 0.3532, 0.3847, 0.8071], ["O", "4a", 0.364, -0.0018, 0.0749], ["O", "4a", 0.3922, 0.4467, 0.1687], ["O", "4a", 0.412, 0.168, 0.4099], ["O", "4a", 0.4215, 0.3251, 0.9994], ["O", "4a", 0.4463, 0.056, 0.2427], ["O", "4a", 0.4768, 0.4816, 0.3381], ["O", "4a", 0.4917, 0.0908, 0.6068]], "relaxed_in": "r²SCAN", "before_relaxation": {"source": "a measured one from the Crystallography Open Database", "space_group": "Cc", "cell": {"a": 22.037, "b": 5.256, "c": 15.142, "beta": 104.5}, "sites": [["Bi", "4a", 0, 0.1308, 0], ["Bi", "4a", 0.0348, 0.203, 0.2659], ["Bi", "4a", 0.3022, 0.1891, 0.6536], ["Bi", "4a", 0.3319, 0.1347, 0.9138], ["Te", "4a", 0.3982, 0.3186, 0.2915], ["Te", "4a", 0.4397, 0.1825, 0.1186], ["I", "4a", 0.1444, 0.2494, 0.7251], ["I", "4a", 0.1741, 0.2975, 0.0238], ["Cl", "4a", 0.0593, 0.3856, 0.4496], ["Cl", "4a", 0.2781, 0.4199, 0.4554], ["O", "4a", 0.0124, 0.098, 0.6517], ["O", "4a", 0.1152, 0.083, 0.8135], ["O", "4a", 0.1177, 0.136, 0.0717], ["O", "4a", 0.1356, 0.437, 0.2667], ["O", "4a", 0.201, 0.47, 0.6106], ["O", "4a", 0.2263, 0.18, 0.7666], ["O", "4a", 0.2388, 0.068, 0.0544], ["O", "4a", 0.324, 0.12, 0.2555], ["O", "4a", 0.3537, 0.386, 0.8076], ["O", "4a", 0.3652, 0.001, 0.0752], ["O", "4a", 0.3925, 0.45, 0.1678], ["O", "4a", 0.4118, 0.172, 0.4086], ["O", "4a", 0.4218, 0.33, 0.9989], ["O", "4a", 0.4459, 0.055, 0.2404], ["O", "4a", 0.4783, 0.481, 0.3397], ["O", "4a", 0.4919, 0.098, 0.6051]]}}, "notes_on_the_results": {"notes": ["Through its 1 to 2 Cl and 6 to 7 O, each Bi shares a face with 0 to 1 Bi, edges with 1 to 2 Bi, 1 to 2 Te and 0 to 1 I, and corners with 1 to 5 Bi, 1 to 3 Te and 1 to 3 I. Through its 6 O, each Te shares edges with 3 Bi and 1 Te, and corners with 4 Bi. Through its 3 O, I1 shares corners with 4 Bi. Through its 2 Cl and 3 O, I2 shares edges with 2 Bi, and corners with 5 Bi.", "The formation energy is relative to rhombohedral Bi, trigonal Te, solid I₂, Cl₂ molecules and O₂ molecules.", "The relaxed crystal is itself among the listed phases, one from the Materials Project, and the Materials Project or the COD lists a sample in its space group.", "No moments survive from a start with parallel spins.", "The band gap is indirect, from Γ to a point near k = (0, 0.19, 0). At their nearest, the two edges' k-points lie 0.22 Å⁻¹ apart. The least direct gap lies at a point near k = (0, 0.19, 0). Here k is in the reciprocal axes of the conventional cell.", "Its band edges weren't searched for again with spin–orbit coupling, so its gap with that may be too wide.", "Without spin–orbit coupling, a wide gap in r²SCAN of an oxide of Bi is typically within about 10% of the measured edge of absorption."]}, "run_times": {"relaxation_and_ground_state": ["The learned potential PET-MAD, first guess at the structure, which DFT may not use (52 atoms): 25 s on 4 vCPUs (Intel Xeon).", "r²SCAN single point, 2 runs (52 atoms): 26 s (15 k-points, spin-polarised) and 47 s (60 k-points) on 16 vCPUs (AMD EPYC).", "r²SCAN single point (52 atoms, 10 k-points): 41 s on 4 vCPUs (AMD EPYC).", "r²SCAN relaxation (52 atoms, 15 k-points, 8 steps): 49 s on 16 vCPUs (Intel Xeon).", "r²SCAN single point with band energies, 2 runs (52 atoms, 15 k-points): 29 s (bands at 14 k-points) and 69 s (bands at 60 k-points) on 16 vCPUs (Intel Xeon).", "r²SCAN+SOC single point with band energies (52 atoms, 10 k-points, bands at 11 k-points): 2.6 min on 16 vCPUs (Intel Xeon).", "Together these used 1.8 vCPU-hours."]}}